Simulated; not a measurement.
{"step": "HBr* → Br* + H*", "face": "HfN(100)", "about": "Part of a network of reactions for the thermal atomic layer deposition of HfN on itself. The slab was cut from the crystal at rev-vdW-DF2's lattice (a = 4.529 Å), and is 6.9 Å thick, with its lowest 50% of atoms held and Hf and N outermost. In rev-vdW-DF2 it had the lowest surface energy of 6 endings with the film's own formula, of 6 low-index faces that aren't polar, each in its smallest cell. In rev-vdW-DF2's tests of this slab with Cl, CO and an adatom, a finer k-mesh than the energies' moved an energy of adsorption by up to 0.02 eV (1.1%), a wider cell (where the site was the same) by 0.01 eV (0.6%), and more held layers by 0.07 eV (3.0%), where the percentages are of those energies' mean size. Its low work function can bring the program's warning of density in the vacuum, but 7.5 Å more vacuum moved the energies of NH₃, NH₂ and Br by at most 0.001 eV (0.1% of their binding). Vibrations are taken on a rigid slab, so by the reduced mass the stretch of a bond to one of its N, other than H's, can be a quarter or more too low.", "method": "Plane-wave PAW DFT in our DFT code. rev-vdW-DF2 made the structures and vibrations, from starts that learned potentials proposed, and r²SCAN+rVV10, optB88-vdW and RPBE are single points on those structures. optB88-vdW is close kin to rev-vdW-DF2, so their agreement shows little, and RPBE has no dispersion, so it binds large fragments too weakly. A star marks what is adsorbed. Each fragment is alone in its cell on a clean face, where a film that grows is crowded and rough. Energies are electronic, with no zero-point energy unless they say so. The slab is Hf40N40, with its lowest 40 atoms held, in a cell of 1.03 nm² by 25 Å, with a dipole correction. Its k-mesh is 2×2 shifted for structures and 3×3 for energies, which are extrapolated from a Gaussian smearing of 0.2 eV. Each energy had a search for lower electronic states. rev-vdW-DF2's also tested for a magnet, and the other methods have spin only where it found one. Wavenumbers are with the slab held still, so by the reduced mass the stretch of a bond to one of its atoms is too low, by up to about half where that atom is much the lighter. Reactants and products are each at their lowest found, and apart, from runs that aren't among those timed here. Free molecules and solids were relaxed in rev-vdW-DF2 too, in cells and meshes of their own, and each method has one cutoff for them and the slab. Atoms count as bonded within 1.22 times the sum of their covalent radii plus 0.1 Å, and hollows of different stacking aren't told apart.", "search": "The learned potential PET-MAD began 18 scans and 40 guesses with the bonds half made, and refined the lowest, which it also tried at 24 other places. Another learned potential climbed from 32 copies of the lowest tops. DFT tried 2 of the lowest paths, and a lower one may exist. Moves between sites and conformers are taken to be faster than the step. One calculator jumped between all these structures, which is the likely cause of any warning on its trajectory's energy.", "known_errors": ["Against 15 barriers of small molecules on Ru, Rh, Ir and NiAl, derived from measurements (three are those of functionals that match molecular beams, one of them RPBE), the mean absolute error was 0.41 eV (46% of the mean size) in rev-vdW-DF2, 0.50 (55%) in r²SCAN+rVV10, 0.35 (39%) in optB88-vdW and 0.16 (18%) in RPBE. On average rev-vdW-DF2 put the 7 from the gas 0.56 eV (77%) too low, the 5 splittings on the surface 0.29 eV (31%) too low and the 3 recombinations 0.28 eV (22%) too high. In rev-vdW-DF2, 29 differences between them of over 0.2 eV (0.87 on average) were 58% off, and 86% had the right sign. So rev-vdW-DF2 missed our pass mark (0.2 eV and 25%, with differences under 50% off and 85% right in sign). RPBE met it. Trends between faces are barely tested. No measured case had a halogen, a precursor or a large ligand, or was on Mo or a silicide.", "A random 162 steps were searched again on PET-MAD alone, about three times as hard and from another seed. In rev-vdW-DF2 its top was over 0.1 eV lower (about 14% of a typical barrier) in 24, and that much higher in 11. Only 10 of the lower ones were converged saddles that lead to the products, and those were at most 0.5 eV lower.", "As a test of the program alone, VASP made r²SCAN+rVV10 single points on the same structures for 1099 steps of smaller fragments without spin. Its barriers differed from our DFT code's by a mean 0.004 eV (0.6% of their mean size), and by at most 0.03."], "outcome": "On the lowest proposed path DFT found no saddle, and its start relaxed straight to the products. The top is no stationary point: DFT relaxed it with its reacting coordinates held where PET-MAD's path was highest, and with springs on any other bond within the adsorbate that was about to part.", "in_rev-vdW-DF2": {"apart": {"Br*": "Br to 1 Hf", "H*": "H to 1 Hf"}, "along_the_path": {"top": {"eV_against_the_top_on_the_structures_mesh": 0.0, "parting_Br1–H2_Å": 1.46, "bonded": "Br to 1 Hf"}, "after": {"eV_against_the_top_on_the_structures_mesh": -2.29, "parting_Br1–H2_Å": 3.84, "bonded": "Br to 1 Hf; H to 1 Hf"}}, "at_the_top": {"bonds_to_the_slab_Å": {"Br1–Hf(s)": [2.9]}, "own_bonds_Å": {"Br1–H2": 1.46}, "bader_charge_e": -0.26, "bader_charges_e": {"Br1": -0.27, "H2": 0.01}, "work_function_eV": {"clean": 2.87, "with_it": 3.13}, "d_band_centre_of_the_bonded_atoms_when_clean_eV": 1.44, "largest_move_of_a_slab_atom_Å": 0.06, "wavenumbers_cm-1": "444i 344i 33 54 94 1774", "structure_Å": "Br1 0.00 0.00 2.77; H2 0.54 -1.29 2.31; Hf(s) -0.26 0.36 -0.10"}}, "notes": ["HBr* has no energy, as it relaxed to Br* + H*.", "No barrier was sought between the gas and its adsorbed state."], "run_times": ["a search for a fragment's poses with the learned potential PET-MAD (82 atoms): 71 s on 16 vCPUs (AMD EPYC).", "a search for a step's saddles with the learned potential PET-MAD (82 atoms): 757 s on 16 vCPUs (Intel Xeon).", "rev-vdW-DF2 search for a saddle and its ends in our DFT code, with the learned potential PET-MAD choosing the steps (82 atoms): 1,533 s on 16 vCPUs (AMD EPYC).", "rev-vdW-DF2 relaxation of a slab in our DFT code (80 atoms): 41 s on 16 vCPUs (AMD EPYC).", "rev-vdW-DF2 single point on a slab in our DFT code, with a search for lower electronic states, 3 runs (80 to 82 atoms): 50 to 1,817 s each on 16 vCPUs (AMD EPYC, Intel Xeon).", "r²SCAN+rVV10 single point on a slab in our DFT code, with a search for lower electronic states, 2 runs (80 to 82 atoms): 185 to 241 s each on 16 vCPUs (AMD EPYC).", "optB88-vdW single point on a slab in our DFT code, with a search for lower electronic states, 2 runs (80 to 82 atoms): 68 to 218 s each on 16 vCPUs (AMD EPYC, Intel Xeon).", "RPBE single point on a slab in our DFT code, with a search for lower electronic states, 2 runs (80 to 82 atoms): 60 to 78 s each on 16 vCPUs (AMD EPYC).", "searches for saddles and their ends with a learned potential, and not DFT (82 atoms): 24 s on one shared H100.", "rev-vdW-DF2 force constants of an adsorbate by finite differences in our DFT code (82 atoms): 281 s on 16 vCPUs (AMD EPYC)."]}